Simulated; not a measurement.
{"formula": "HfTi6Sn", "space_group": "Amm2", "property": "plasma frequency and Fermi velocity", "method": {"name": "r²SCAN", "program": "The DFT code and BoltzTraP2 26.3.1", "known_error": "In our tests on 28 metals, its plasma frequencies missed the measured ones by 13% in the median and were mostly too high, most of all in the magnets Fe and FeSn, at 1.7 and 2.6 times the measured."}, "notes": ["BoltzTraP2 interpolated the bands from 237 irreducible k-points. The sums over the Fermi surface are at 300 K, without spin–orbit coupling. The plasma frequency is Drude's, unscreened. All electrons are taken to have one mean free path λ, which isn't calculated. Correlations that make electrons heavier are left out.", "These are the figures of the magnetic order that is given, and can change much with that order.", "The remaining notes are on the crystal's structure and ground state.", "r²SCAN can give a metal moments that are too large, or that the real one lacks, and can choose the wrong order."], "structure": {"cell": {"a": 4.566, "b": 6.846, "c": 9.455}, "sites": [["Hf", "2a", 0, 0, 0], ["Ti", "2a", 0, 0, 0.4939], ["Ti", "2b", 0.5, 0, 0.7839], ["Ti", "4d", 0, 0.2208, 0.7452], ["Ti", "4e", 0.5, 0.2357, 0.52], ["Sn", "2b", 0.5, 0, 0.2624]], "relaxed_in": "r²SCAN", "starting_structure": "a calculated one from the Alexandria database"}, "values": {"plasma_frequency_eV": 1.89, "rms_fermi_velocity_1e5_m_per_s": 1.89, "resistivity_times_mean_free_path_1e-16_ohm_m2": 28.0, "lowest_plasma_frequency_eV": 1.68, "highest_plasma_frequency_eV": 2.12, "resistivity_times_mean_free_path_along_best_axis_1e-16_ohm_m2": 22.9, "resistivity_times_mean_free_path_along_worst_axis_1e-16_ohm_m2": 32.4, "spin_polarisation_of_current_percent": 31}, "ground_state": {"method": "r²SCAN", "program": "dft", "energy_above_hull_meV_per_atom": 74, "magnetic_order": "ferromagnetic"}, "notes_on_the_results": {"notes": ["The plasma frequency is 2.12 eV along b, 1.85 along a and 1.68 along c, with a root mean square of 1.89.", "The resistivity times λ is 22.9 × 10⁻¹⁶ Ω m² along b, 30.6 along a and 32.4 along c, with a harmonic mean of 28.0.", "The mean plasma frequency is 1.53 eV for the majority spin and 1.11 eV for the minority spin, which add in squares. In these sums the two spins have 0.37 and 0.33 states per eV and atom, with root-mean-square velocities of 2.12 and 1.61 × 10⁵ m/s. With one relaxation time, the current's spin polarisation is 31%, in favour of the majority spin."]}, "run_times": {"this_property": ["r²SCAN single point with band energies, 3 runs (8 atoms, 576 k-points, spin-polarised): from 44 s (bands at 96 k-points) to 64 s (bands at 237 k-points) on 16 vCPUs (Intel Xeon), summing to 2.8 min.", "BoltzTraP2, band interpolation and Boltzmann transport, 2 runs (8 atoms, 14 bands): 4 s (96 irreducible k-points) and 4 s (237 irreducible k-points) on 4 vCPUs (AMD EPYC).", "Together these used 45 vCPU-minutes."]}}